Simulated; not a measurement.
{"formula": "NiCu5Al6", "space_group": "Cmmm", "property": "electric field gradients and quadrupole couplings", "method": {"name": "r²SCAN", "program": "dft", "known_error": "In our tests on 74 crystals, 83 quadrupole couplings of various elements lay typically 10% from the measured ones, and within 25% four times in five, though small ones can be far off."}, "caution": "Some of these results are doubtful; see the notes after them.", "structure": {"cell": {"a": 4.165, "b": 12.491, "c": 5.842}, "sites": [["Ni", "2a", 0, 0, 0], ["Cu", "2d", 0, 0, 0.5], ["Cu", "4i", 0, 0.3329, 0], ["Cu", "4j", 0, 0.331, 0.5], ["Al", "4l", 0, 0.5, 0.2457], ["Al", "8n", 0, 0.1641, 0.2463]], "relaxed_in": "r²SCAN", "starting_structure": "a calculated one from the Alexandria database"}, "values": {"sites": null}, "ground_state": {"method": "r²SCAN", "program": "dft", "energy_above_hull_meV_per_atom": 47, "magnetic_order": "none"}, "notes_on_the_results": {"notes": ["The gradients are for atoms at rest. Vzz is the tensor's principal value of largest size, in 10²¹ V/m², and η its asymmetry. C_Q is the size of eQVzz/h, for ⁶³Cu, which has spin 3/2 and Q = −220 mb (Stone, IAEA, INDC(NDS)-0833, 2021). A site's number counts its element's sites in the structure's order. None is given as a value, since a gradient at Cu didn't settle.", "At Cu1, Vzz = −0.82 along c and η = 0.51, so ⁶³Cu has C_Q = 4.37 MHz and its NQR line at 2.28 MHz. A coarser mesh of k-points changes it by 10%.", "The gradient at Cu2 didn't settle, since its Vzz of about +0.13 changes by 0.09 on a coarser mesh of k-points.", "The gradient at Cu3 didn't settle, since its Vzz of about −0.34 changes by 0.09 on a coarser mesh of k-points.", "By Löwdin's projections, Cu1's d orbitals hold 9.71 electrons, and dxy + dx²−y² − (dxz + dyz)/2 − dz² is 0.00, with z along the axis of Vzz. These counts move charge from anions to cations, so they compare only between sites with like neighbours, and to about 0.03 electron. A positive imbalance makes Vzz more positive, but uneven p orbitals, which aren't counted, often outweigh it.", "Vzz at other sites: Ni +0.35, Al1 −0.48 (with η = 0.96, so of unsure sign), Al2 −0.49.", "At another element's site that isn't called unsure, a coarser mesh of k-points may change the gradient by up to a quarter, or by 0.04 × 10²¹ V/m² where it is small."]}, "run_times": {"this_property": ["r²SCAN single point with electric field gradients (12 atoms, 1,200 k-points): 17 s on 16 vCPUs (AMD EPYC).", "r²SCAN single point with electric field gradients (12 atoms, 576 k-points): 35 s on 4 vCPUs (AMD EPYC).", "r²SCAN single point (12 atoms, 576 k-points): 41 s on 4 vCPUs (AMD EPYC).", "Together these used 9.6 vCPU-minutes."]}}